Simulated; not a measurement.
{"formula": "CaAg4In", "space_group": "F-43m", "property": "orbital make-up of the electronic states", "method": {"name": "r²SCAN, with Löwdin's projections of the states", "program": "our DFT code", "known_error": "In our tests on 61 crystals, our DFT code and VASP agreed within 0.05 eV on a centre and 1 point on a share nine times in ten, but another choice of orbitals often changes a share by 10 to 60% of itself, and typically moves a centre by 0.1 eV, or by 0.3 for an early metal's d and 0.7 for a metal's p."}, "notes": ["Our DFT code projects the states on free atoms' orbitals, made orthogonal by Löwdin's method, and our own script averages over energy, so counts and shares are approximate.", "A shell's centre is the mean energy of the middle 80% of its filled states, over all its element's atoms, and its marks are the means around their 10% and 90% points. Its count includes its share of the bonds, so a formally empty shell has one too.", "Energies are from the Fermi level, and states are counted down to −12 eV, or −17 for In 5s and In 5p. A shell may have gaps between its marks, so its centre is a mean and needn't be a level. Weight in a distant band can pull a mark far out, and the centre too.", "Densities of states are of both spins, and are converged to about 5%, except beside narrow peaks and in dips. Those at the Fermi level are averaged over about 0.1 eV, so beside a steep edge they take in its tail.", "The rest of the states lies in shells that aren't named, such as most elements' outer s, or in no orbital, as between the atoms. Most metals' empty p shells aren't projected on, so their neighbours' counts and shares take in part of that weight.", "The empty d shell of Ca is projected on for the shares, and not for the counts.", "The d shell of Ca is wide enough to take in part of the neighbours' states, so its weight at the Fermi level can be too high.", "These states are calculated without spin–orbit coupling, which would split In 5p."], "structure": {"cell": {"a": 7.884}, "sites": [["Ca", "4a", 0, 0, 0], ["Ag", "16e", 0.6248, 0.6248, 0.6248], ["In", "4c", 0.25, 0.25, 0.25]], "relaxed_in": "r²SCAN", "starting_structure": "a calculated one from the Alexandria database"}, "values": {"filled_shells": {"Ag 4d": {"electrons_per_atom": 9.9, "centre_eV": -4.88, "lower_mark_eV": -6.1, "upper_mark_eV": -3.7}, "In 5s": {"electrons_per_atom": 1.5, "centre_eV": -5.29, "lower_mark_eV": -7.2, "upper_mark_eV": -1.9}, "In 5p": {"electrons_per_atom": 2.9, "centre_eV": -2.11, "lower_mark_eV": -5.4, "upper_mark_eV": -0.3}}, "states_at_the_fermi_level_per_eV_per_atom": 0.4, "mean_states_per_eV_per_atom_in_ranges_from_the_fermi_level": {"−1.5 to 0 eV": 0.36, "−0.3 to 0 eV": 0.35, "0 to 0.3 eV": 0.45, "0 to 1.5 eV": 0.23}, "shares_at_the_fermi_level_percent": {"In 5p": 41, "Ca 3d": 13, "Ag 4d": 7, "In 5s": 3, "the rest": 37}, "states_at_the_fermi_level_per_eV_per_atom_of_its_element": {"Ca 3d": 0.31, "Ag 4d": 0.042, "In 5s": 0.066, "In 5p": 0.99}}, "ground_state": {"method": "r²SCAN", "program": "our DFT code", "energy_above_hull_meV_per_atom": 2, "magnetic_order": "none"}, "notes_on_the_results": {"notes": ["Within 1.5 eV of the Fermi level the density of states, per eV and atom and averaged over about 0.1 eV, is highest (0.65) at the upper end of that range. Within 1.5 eV of the Fermi level it is lowest (0.037) at +0.75 eV."]}, "run_times": {"this_property": ["Our DFT code, r²SCAN single point with density of states, 2 runs (6 atoms, 8×8×8 k-mesh, 15×15×15 k-mesh for the density of states): 32 to 35 s each on 4 vCPUs (AMD EPYC).", "Of these, the runs added for the analysis of the shells (methods run: r²SCAN) used 2.1 vCPU-minutes.", "Of these, the runs added for the analysis of the Fermi level (methods run: r²SCAN) used 2.3 vCPU-minutes.", "A calculation may also rest on runs that weren't added for it."]}}